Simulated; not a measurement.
{"formula": "SnB4O7", "space_group": "Pmn2_1", "property": "spin–orbit splittings at the band edges", "method": {"name": "r²SCAN with spin–orbit coupling", "program": "dft", "known_error": "In our tests on 11 semiconductors with no atom heavier than tellurium, r²SCAN's split-off energies were typically 5% under the measured ones (in Carrier and Wei, arXiv:cond-mat/0403409), while its gaps are usually too narrow, and its spin splittings have had only one test against measurement (Sakano et al., arXiv:1205.3005)."}, "notes": ["The bands, and so the gap, were made self-consistent with spin–orbit coupling, with no atom moved.", "Coordinates of k are in the reciprocal axes of the conventional cell.", "The remaining notes are on the crystal's structure and ground state.", "The measured crystal that matches it was made under high pressure, and may be only metastable at normal pressure.", "The gap in r²SCAN is typically 20 to 30% too narrow, by our tests."], "values": {"r²SCAN_gap_without_the_coupling_eV": 4.07, "r²SCAN_gap_with_the_coupling_eV": 4.02, "valence_top_at": "near k = (0.01, 0.5, 0)", "conduction_bottom_at": "near k = (0.01, 0, 0)", "valence_spin_splitting_meV": 0, "valence_spin_splitting_coefficient_α_eV_Å": "under 0.05", "conduction_spin_splitting_meV": 0, "conduction_spin_splitting_coefficient_α_eV_Å": "under 0.05"}, "structure": {"cell": {"a": 10.873, "b": 4.451, "c": 4.237}, "sites": [["Sn", "2a", 0, 0.1712, 0], ["B", "4b", 0.1226, 0.6721, 0.4445], ["B", "4b", 0.2489, 0.8239, 0.9137], ["O", "2a", 0, 0.7679, 0.3354], ["O", "4b", 0.1382, 0.7273, 0.7739], ["O", "4b", 0.143, 0.359, 0.364], ["O", "4b", 0.2189, 0.8713, 0.2679]], "relaxed_in": "r²SCAN", "starting_structure": "a measured one from the Crystallography Open Database"}, "ground_state": {"method": "r²SCAN", "program": "dft", "energy_above_hull_meV_per_atom": 0, "magnetic_order": "none"}, "notes_on_the_results": {"notes": ["Without the coupling, neither edge is a threefold level that lies clear of the other bands, so no split-off energy is given.", "Spins at the valence edge: the band's two branches lie within 1 meV of each other. Near the zone-boundary point k = (0, 0.5, 0) they have no splitting that is linear in k, or one with a coefficient under 0.05 eV Å.", "Spins at the conduction edge: the band's two branches lie within 1 meV of each other. Near Γ they have no splitting that is linear in k, or one with a coefficient under 0.05 eV Å."]}, "run_times": {"this_property": ["r²SCAN+SOC single point with band energies (24 atoms, 60 k-points, with a search for the band edges): 2.9 min on 16 vCPUs (AMD EPYC)."]}}